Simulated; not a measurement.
{"formula": "CaSn2O4", "space_group": "Imma", "property": "refractive index and optical absorption", "method": {"name": "r²SCAN by independent particles, moved to HSE06's gap, without excitons, local fields, phonons or spin–orbit coupling", "program": "dft", "known_error": "In our tests on 54 crystals with direct gaps over 1.2 eV, it missed the refractive index measured below the gap by 3% on average, while Abbe numbers were about a quarter too high, and absorption near the edge was often only half the measured."}, "notes": ["The onsets share the error of HSE06's gap. In our tests on 31 oxides and halides of Zn, Cd, Ga, In, Ge, Sn or Sb, HSE06's gap was nearly always narrower than the measured one, by 0.55 eV on average.", "Coordinates of k are in the reciprocal axes of the conventional cell.", "The remaining notes are on the crystal's structure and ground state.", "The gap in r²SCAN is typically 20 to 30% too narrow, by our tests."], "caution": "The crystal's structure or ground state is in some doubt; see the notes after the results.", "values": {"refractive_index_at_long_wavelengths": 2.14, "electronic_permittivity": 4.59, "refractive_index_at_589_nm": 2.3, "refractive_index_at_589_nm_by_polarisation": {"along a": 2.38, "along b": 2.26, "along c": 2.25}, "birefringence_at_long_wavelengths": 0.077, "birefringence_at_589_nm": 0.134, "abbe_number": null, "onset_of_direct_absorption_at_1_per_μm_eV": 2.7, "onset_above_band_gap_eV": 0.33, "onset_of_direct_absorption_at_10_per_μm_eV": 3.26, "direct_absorption_at_589_nm_per_μm": 0, "efficiency_of_an_ideal_solar_cell_0.5_μm_thick_by_direct_absorption_percent": 7.6}, "structure": {"cell": {"a": 6.241, "b": 7.549, "c": 9.138}, "sites": [["Ca", "4a", 0, 0, 0], ["Sn", "4c", 0.25, 0.25, 0.25], ["Sn", "4e", 0, 0.25, 0.6297], ["O", "8h", 0, 0.0687, 0.2475], ["O", "8i", 0.2452, 0.25, 0.0195]], "relaxed_in": "r²SCAN", "starting_structure": "a calculated one from the Alexandria database"}, "ground_state": {"method": "r²SCAN", "program": "dft", "energy_above_hull_meV_per_atom": 119, "magnetic_order": "none"}, "notes_on_the_results": {"notes": ["Every transition is moved up by 0.53 eV, which makes the least direct gap 2.70 eV, as in HSE06. The band gap in HSE06 is 2.37 eV, and without phonons nothing is absorbed between the two.", "The transition across r²SCAN's least direct gap, at a point near k = (0.12, 0.5, 0.48), is weak: its Kane energy 2|p|²/m is 0.44 eV, as a mean over polarisations (1.3 along a, 0.00 along b and 0.01 along c). The first transition at that point whose mean Kane energy is 1 eV or more lies 0.86 eV higher.", "The polarisations' onsets lie close together: their spread, from where one reaches 1 per μm to where all do, is 0.03 eV.", "Up to 10 eV, the mean ε₂, smoothed, has peaks of 5.1 at 3.7 eV and 3.8 at 7.3 eV.", "The mean index rises by 0.1925 from 656 to 486 nm, for an Abbe number of 6.7, which doesn't count, since the crystal absorbs at or near those wavelengths.", "Sunlight (AM1.5G) offers 7.9 mA/cm² above the band gap of 2.37 eV, of which a film 500 nm thick on a mirror, with no reflection at its front, absorbs 4.0 by direct transitions. With only the radiative loss of a perfect absorber with that gap, a film's efficiency would be 7.6%. With so indirect a gap a real film also absorbs with a phonon's help, as silicon does, and could be far more efficient.", "The remaining notes are on the crystal's structure and ground state.", "Learned potentials relaxed some other structures of this formula and put them higher, and DFT didn't calculate them, so one may still be lower."]}, "run_times": {"this_property": ["HSE06 single point with band energies (14 atoms, 45 k-points, bands at 3 k-points): 23 s on 16 vCPUs (AMD EPYC).", "r²SCAN single point with independent-particle optics, 2 runs (14 atoms, 75 k-points): 13 s (1 k-point for the optics, 31 empty bands) and 2.6 min (56 empty bands) on 4 vCPUs (AMD EPYC).", "Together these used 17 vCPU-minutes."]}}